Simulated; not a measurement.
{"formula": "Na6AtBr5", "space_group": "C2/m", "property": "spin–orbit splittings at the band edges", "method": {"name": "r²SCAN with spin–orbit coupling", "program": "dft", "known_error": "In our tests on 11 semiconductors with no atom heavier than tellurium, r²SCAN's split-off energies were typically 5% under the measured ones (in Carrier and Wei, arXiv:cond-mat/0403409), while its gaps are usually too narrow, and its spin splittings have had only one test against measurement (Sakano et al., arXiv:1205.3005)."}, "notes": ["The bands, and so the gap, were made self-consistent with spin–orbit coupling, with no atom moved.", "The crystal has an inversion, which with time reversal keeps every level twofold, so no band's spins are split.", "Coordinates of k are in the reciprocal axes of the conventional cell.", "The remaining notes are on the crystal's structure and ground state.", "Nearly all the compounds of At from which the hull is built are copies of like elements' compounds, so a missing competing phase is likelier than usual.", "Spin–orbit coupling, left out unless a result names it, is strong in At. In our r²SCAN tests it raised four astatides' formation energies by 0.2 eV per At atom, lowered KAtF₄'s by as much, and narrowed the astatides' gaps by up to 0.9 eV.", "The gap in r²SCAN+rVV10 is typically 20 to 30% too narrow, by our tests.", "With spin–orbit coupling a gap in r²SCAN+rVV10 is usually too narrow, so it needn't be nearer the real one than the gap without."], "structure": {"cell": {"a": 7.388, "b": 12.788, "c": 7.378, "beta": 109.54}, "sites": [["Na", "4i", 0.2645, 0, 0.7408], ["Na", "8j", 0.2382, 0.3241, 0.7429], ["At", "2a", 0, 0, 0], ["Br", "2d", 0, 0.5, 0.5], ["Br", "4g", 0, 0.3335, 0], ["Br", "4h", 0, 0.165, 0.5]], "relaxed_in": "r²SCAN+rVV10", "starting_structure": "a guess, made by putting other elements into another crystal's structure, with its cell estimated from like compounds, by learned potentials and a fit to DFT's volumes"}, "values": {"r²SCAN_gap_without_the_coupling_eV": 4.22, "r²SCAN_gap_with_the_coupling_eV": 3.64, "valence_top_at": "Γ", "conduction_bottom_at": "Γ", "valence_spin_splitting_meV": 0, "valence_spin_splitting_coefficient_α_eV_Å": 0, "conduction_spin_splitting_meV": 0, "conduction_spin_splitting_coefficient_α_eV_Å": 0}, "ground_state": {"method": "r²SCAN+rVV10", "program": "dft", "energy_above_hull_meV_per_atom": 16, "magnetic_order": "none"}, "notes_on_the_results": {"notes": ["Without the coupling, the valence edge at the zone-boundary point k = (0, 1, 0) has three levels within 439 meV. With it, the second pair of levels there lies 279 meV lower than the first, and the third 1.36 eV lower. The closest fit to one threefold level has a split-off energy of 1.18 eV. That doesn't count as a value, since levels so far apart may be unrelated, and fit by chance.", "Without the coupling, the conduction edge isn't a threefold level that lies clear of the other bands, so it gets no split-off energy."]}, "run_times": {"this_property": ["r²SCAN single point, 2 runs (12 atoms): 12 s (3×3×3 k-mesh) and 35 s (5×5×5 k-mesh) on 4 vCPUs (Intel Xeon).", "r²SCAN single point with band energies (12 atoms, 3×3×3 k-mesh, bands at 77 k-points): 9 s on 16 vCPUs (Intel Xeon).", "r²SCAN single point with band energies (12 atoms, 3×3×3 k-mesh, bands at 10 k-points): 18 s on 4 vCPUs (Intel Xeon).", "r²SCAN+SOC single point with band energies (12 atoms, 3×3×3 k-mesh, with a search for the band edges over many further k-points): 78 s on 16 vCPUs (AMD EPYC).", "Together these used 28 vCPU-minutes."]}}